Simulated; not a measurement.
{"formula": "Sr11InSb9", "space_group": "Iba2", "property": "spontaneous polarisation and its reversal", "method": {"name": "r²SCAN+rVV10, by the Berry phase along a path from a relaxed non-polar structure, at 0 K", "program": "The DFT code, with our own scripts for that structure, the path, the branch and the barrier", "known_error": "No measurement tests this route's polarisation, but those of 22 ferroelectric phases were typically 28% from the measured ones in our tests."}, "notes": ["The polarisation by this route is the change from the reference, a non-polar structure halfway to the reversed crystal, on the one branch that the Berry phase follows over 10 points of a path from there to the crystal, which are interpolated and not relaxed. It is the charge that this route carries, and one that moves other atoms, or turns whole molecules, can give another size or the opposite sign.", "The reference was relaxed with its symmetry held, and is given with its own axes, origin and order of sites.", "The shifts of the crystal's sites run from the reference to the crystal, and are measured from the mean of the Sb atoms.", "The reference is the top of the path. Another route could be easier.", "The ideal field comes from the path's steepest slope of the energy against the polarisation, with the whole crystal turning over at once. Real crystals switch at far lower fields, by moving the walls between domains, if they don't break down first.", "Of two far references that were found, DFT was given only the one that a learned potential, PET-OMat, chose after relaxing each itself. No value here is the potential's.", "References were sought only in the crystal's primitive cell. An antipolar order that needs a larger cell wasn't tried, and could lie far lower, even below the crystal.", "The search can miss a real ferroelectric, as in our tests it did NaNO₂, which reverses by turning its groups.", "The values leave out spin–orbit coupling.", "The remaining notes are on the crystal's structure and ground state.", "Without spin–orbit coupling, a narrow gap in r²SCAN+rVV10 of a compound of Sb, Te, Hg or Tl can be too wide as well as too narrow."], "caution": "Some of these results are doubtful; see the notes after them.", "values": {"spontaneous_polarisation_μC_per_cm2": null, "switching_barrier_upper_bound_meV_per_atom": 100, "polar_well_depth_upper_bound_meV_per_atom": 100, "ideal_switching_field_upper_bound_MV_per_cm": 46.7, "polarisation_by_this_route_μC_per_cm2": 16.7, "its_components_along_the_axes_μC_per_cm2": {"c": 16.8}, "quanta_between_branches_μC_per_cm2": {"c": 19.6}, "shifts_along_the_polarisation_Å": {"Sr1": 1.21, "Sr2": 0.07, "Sr3": -0.11, "Sr4": -0.02, "Sr5": 0.0, "Sr6": -0.02, "In": 1.85, "Sb1": -0.04, "Sb2": 0.03, "Sb3": -0.08, "Sb4": 0.18, "Sb5": -0.11}, "reference_band_gap_eV": 0.54, "reference_energy_above_the_crystal_meV_per_atom": 100, "reference_structure": {"space_group": "Ibam", "cell": {"a": 12.411, "b": 13.642, "c": 17.729}, "sites": [["Sr", "4a", 0, 0, 0.25], ["Sr", "8j", 0.1516, 0.2066, 0], ["Sr", "16k", 0.0856, 0.2771, 0.3369], ["Sr", "16k", 0.1891, 0.4541, 0.1298], ["In", "4c", 0, 0, 0], ["Sb", "4b", 0.5, 0, 0.25], ["Sb", "8j", 0.0333, 0.6016, 0], ["Sb", "8j", 0.1404, 0.8527, 0], ["Sb", "16k", 0.1598, 0.1586, 0.1773]]}}, "structure": {"cell": {"a": 12.423, "b": 13.13, "c": 17.573}, "sites": [["Sr", "4a", 0, 0, 0], ["Sr", "8c", 0.0734, 0.2777, 0.0219], ["Sr", "8c", 0.0902, 0.2727, 0.3381], ["Sr", "8c", 0.1589, 0.1739, 0.6797], ["Sr", "8c", 0.1835, 0.4464, 0.5514], ["Sr", "8c", 0.1855, 0.442, 0.8098], ["In", "4a", 0, 0, 0.2862], ["Sb", "4b", 0, 0.5, 0.4286], ["Sb", "8c", 0.0339, 0.396, 0.1828], ["Sb", "8c", 0.1291, 0.1164, 0.1767], ["Sb", "8c", 0.1464, 0.1385, 0.8684], ["Sb", "8c", 0.1766, 0.1782, 0.4974]], "relaxed_in": "r²SCAN+rVV10", "starting_structure": "a measured one from the Crystallography Open Database"}, "ground_state": {"method": "r²SCAN+rVV10", "program": "dft", "energy_above_hull_meV_per_atom": 0, "magnetic_order": "none"}, "notes_on_the_results": {"notes": ["The polarisation is given as this route's and not as the crystal's, since only long routes were found, and those can differ widely in the charge that they carry.", "The path has a gap at every point that was calculated.", "The search found only far references, which take a large shear, or a shift of over 1.2 Å for some atom or 0.56 Å as a root mean square. A real crystal may well not switch by so long a route."]}, "run_times": {"this_property": ["The learned potential PET-OMat, screening of polarisation-switching paths (42 atoms, 2 paths): 21 s on 4 vCPUs (AMD EPYC).", "r²SCAN+rVV10 relaxation, 3 runs (42 atoms): from 20 s (2×2×2 k-mesh, 7 steps) to 63 s (16 k-points, 5 steps) on 16 vCPUs, summing to 1.9 min.", "r²SCAN+rVV10 single point with band energies, 3 runs (42 atoms, 16 k-points): from 28 s (bands at 27 k-points) to 55 s (bands at 48 k-points) on 16 vCPUs, summing to 2.0 min.", "r²SCAN+rVV10 single point with Berry-phase polarisation, 10 runs (42 atoms, 2×2×2 k-mesh): 10 to 53 s each on 16 vCPUs, summing to 2.7 min.", "Together these used 1.8 vCPU-hours."]}}